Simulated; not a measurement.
{"formula": "CuCl2", "space_group": "C2/m", "property": "relaxed structure and ground state", "method": {"name": "HSEsol", "program": "dft", "in_general": "The crystal is relaxed with density functional theory in a plane-wave PAW code, using HSEsol, a hybrid of PBEsol with a quarter of exact exchange at short range, with spin. DFT starts from a learned potential's guess (PET-MAD or PET-OMat) where that lies near the starting structure, and from the starting structure too where the guess goes far. A few collinear magnetic orders are tried wherever a moment survives, and the relaxation keeps the starting symmetry unless such an order lowers it. All this is at 0 K, for perfectly ordered crystals, without zero-point energy, spin–orbit coupling, a Hubbard U or long-range dispersion forces. Here r²SCAN relaxes each crystal first and searches its magnetic orders. HSEsol then relaxes it again on a coarser k-mesh, and its energy is corrected to the usual mesh by the change that r²SCAN shows between the two. In HSE06, where we tested it, that leaves an error of about 2 meV per atom in an insulator, and up to 20 in a metal. Where both functionals give a crystal no moments and a gap of over 0.15 eV, and r²SCAN shows that the coarser mesh displaces its structure, that is corrected in the same way.", "caveats": ["HSEsol keeps HSE06's screening length, which HSE06's authors chose partly by its agreement with 13 solids' measured band gaps, and this crystal may have been among them."]}, "structure": {"cell": {"a": 6.883, "b": 3.273, "c": 6.966, "beta": 117.9}, "sites": [["Cu", "2a", 0, 0, 0], ["Cl", "4i", 0.281, 0, 0.7829]], "relaxed_in": "HSEsol", "starting_structure": "a measured one from the Crystallography Open Database", "before_relaxation": {"space_group": "C2/m", "cell": {"a": 6.904, "b": 3.299, "c": 6.635, "beta": 119.5}, "sites": [["Cu", "2a", 0, 0, 0], ["Cl", "4i", 0.2754, 0, 0.7706]]}}, "values": {"volume_Å3_per_atom": 23.12, "density_g_per_cm3": 3.22, "formation_energy_eV_per_atom": -0.732, "band_gap_eV": 2.86, "least_direct_gap_eV": 2.9, "magnetic_order": "antiferromagnetic", "net_spin_moment_μB_per_formula_unit": 0.0, "largest_atomic_spin_moment_μB": 0.63}, "measured": ["Measured at an unlisted temperature: a = 6.904 Å, b = 3.299 Å, c = 6.635 Å and β = 119.50° (Burns and Hawthorne, American Mineralogist 78, 187, 1993; COD 9001506). The relaxed volume is 5.4% larger. In the measured cell, the relaxed fractional coordinates put every atom within 0.08 Å of its measured place."], "notes_on_the_results": {"notes": ["Relaxed CuCl₂: space group C2/m, 3 atoms in the primitive cell, 23.12 Å³ per atom, 3.22 g/cm³", "Neighbours: Cu has 6 Cl (4 at 2.26 and 2 at 2.96 Å). Cl has 3 Cu (2 at 2.26 and 1 at 2.96 Å, the nearest two 93° apart). The shortest Cu–Cu distance is 3.27 Å.", "The strongest bonds, judged by their lengths, form chains, and the shortest contact between those is Cu–Cl at 2.96 Å.", "Formation energy: −0.732 eV per atom, from fcc Cu (space group Fm-3m) and Cl₂ molecules.", "Magnetism: antiferromagnetic, with no net moment. Spins are opposed in half of the Cu–Cu pairs at 3.27 Å and in 1/4 at 3.81 Å. The spins form (1 1 −2) layers 2.4 Å apart, two up and two down. The moments within atomic spheres, whose radii are about 0.4 of each atom's shortest bond and so grow with it, are Cu ±0.63; Cl ±0.15 and 0.00 μB. r²SCAN searched the magnetic orders from ten collinear starts, and its best with opposed spins was then relaxed in HSEsol, as were parallel spins. In HSEsol it lies 3.8 meV per Cu below them. In r²SCAN itself, the best order with opposed spins lies 10.6 meV per Cu below parallel spins.", "r²SCAN had relaxed the crystal to 22.87 Å³ per atom.", "Band gap (HSEsol): 2.86 eV, indirect. The least direct gap is 2.90 eV. That is in the zone of the magnetic cell, which is 4 times as large as the crystal's primitive cell and folds its bands. On this structure r²SCAN's gap is 1.24 eV, and its least direct gap is 1.30 eV."]}, "run_times": {"this_calculation": ["r²SCAN single point, 14 runs: from 4 s (3 atoms, 192 k-points, light settings) to 14 s (6 atoms, 96 k-points, spin-polarised, light settings) on 4 vCPUs, summing to 2.0 min.", "r²SCAN single point, 4 runs (12 atoms, spin-polarised): from 4 s (48 k-points, light settings) to 21 s (144 k-points) on 16 vCPUs, summing to 47 s.", "r²SCAN relaxation (3 atoms, 324 k-points, spin-polarised, 8 steps): 22 s on 4 vCPUs (Intel Xeon).", "r²SCAN relaxation, 4 runs (spin-polarised): from 6 s (3 atoms, 576 k-points, 2 steps) to 20 s (12 atoms, 200 k-points, 5 steps) on 16 vCPUs (AMD EPYC), summing to 43 s.", "HSEsol single point, 4 runs (spin-polarised): from 24 s (3 atoms, 128 k-points) to 4.0 min (12 atoms, 32 k-points) on 16 vCPUs (AMD EPYC), summing to 8.1 min.", "PBEsol+U single point, 4 runs (spin-polarised): from 3 s (3 atoms, 50 k-points) to 7 s (12 atoms, 12 k-points) on 4 vCPUs, summing to 18 s.", "PBEsol+U search for the lowest filling of the orbitals, 2 runs (spin-polarised, light settings): 3 s (3 atoms, 50 k-points) and 7 s (12 atoms, 12 k-points) on 4 vCPUs.", "HSEsol relaxation, 2 runs (spin-polarised): 2.4 min (3 atoms, 128 k-points, 9 steps) and 16 min (12 atoms, 32 k-points, 8 steps) on 16 vCPUs (AMD EPYC).", "r²SCAN single point with band energies, 3 runs (12 atoms, 144 k-points, spin-polarised): from 13 s (bands at 75 k-points) to 27 s (bands at 156 k-points) on 16 vCPUs (AMD EPYC), summing to 63 s.", "HSEsol single point with band energies (12 atoms, 30 k-points, bands at 6 k-points, spin-polarised): 3.7 min on 16 vCPUs (AMD EPYC).", "Together these used 8.8 vCPU-hours."]}}